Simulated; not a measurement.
{"formula": "ScWO4", "space_group": "Cmmm", "property": "lattice thermal conductivity", "of": {"temperature_K": 600}, "method": {"name": "the phonons' Boltzmann equation with three-phonon, four-phonon and isotope scattering but none by spins, and wave-like tunnelling between branches, on forces from r²SCAN+U", "program": "The DFT code, phono3py 4.13 and FourPhonon 1.3, with our own scripts for the force constants", "known_error": "In our test of r²SCAN near 300 K on 44 crystals that are bonded in three dimensions, it lay typically 13% above single crystals' measured values and 50% above polycrystals', and one in ten was off by a factor of 2. None of those was a metal or a magnet, or held hydrogen."}, "notes": ["The crystal is taken as perfectly ordered, and any mixing of its elements on one kind of site, as in a solid solution, would usually lower the conductivity, and greatly if their masses differ widely.", "The conductivity is a mean over directions, for the perfect lattice as it is at 0 K, whether or not that survives to this temperature.", "The force constants were fitted to the forces in 76 randomly displaced supercells, with Born charges found by perturbation theory with PBEsol+U, on the crystal as relaxed in that.", "The strongest bonds set the cubic forces' share, which says little of a loosely held atom.", "The carriers' medians are weighted by the heat that each mode carries, and that of the free path needn't be the product of the other two. These medians follow whichever modes still carry the heat, so more scattering can raise them.", "The carriers' speed along a direction is only its part that way, and the figures that name no direction are of the mean.", "Branches are counted from the lowest at each wavevector.", "The phonons' mesh has 2,142 wavevectors, and a listed mode's share of the heat is that of all its equivalent wavevectors together. The modes nearest Γ also stand for the longer waves that the mesh misses, so their shares, and those of the lowest frequencies, depend on the mesh.", "Tunnelling between branches is in the conductivity, and is left out of the shares of the heat and of the medians. Tunnelling isn't calculated again for any figure in grains, with one isotope or without four-phonon scattering.", "The grains' walls are taken to scatter every phonon.", "The heat capacity and the diffusivity too are the vibrations' alone.", "Wavevectors q are in the reciprocal axes of the conventional cell.", "The values leave out spin–orbit coupling.", "The remaining notes are on the crystal's structure and ground state.", "The gap in r²SCAN+U may be too narrow, but a U on Mo or W can also open a gap in a crystal that is really a metal.", "The magnetic orders were compared without spin–orbit coupling, which is strong on W, and can change which is lowest.", "r²SCAN+U can choose the wrong magnetic order, or give one to a crystal that really has none.", "A U can give moments to a compound with one d electron that really has none, as it does the metal SrVO₃, and VO₂, whose ions really pair."], "caution": "The crystal's structure or ground state is in some doubt; see the notes after the results.", "structure": {"cell": {"a": 6.546, "b": 6.709, "c": 3.197}, "sites": [["Sc", "2a", 0, 0, 0], ["W", "2c", 0.5, 0, 0.5], ["O", "4h", 0.2096, 0, 0.5], ["O", "4i", 0, 0.3135, 0]], "relaxed_in": "r²SCAN+U (U = 3 eV on W)", "starting_structure": "a calculated one, made by putting other elements into a structure from the Materials Project or the Crystallography Open Database and relaxing it with the learned potential PET-OMat"}, "values": {"conductivity_W_per_m_K": 9.4, "conductivity_by_axis_W_per_m_K": {"a": 7.5, "b": 6.4, "c": 14}, "isotopically_pure_conductivity_W_per_m_K": 9.4, "conductivity_in_100_nm_grains_W_per_m_K": 7.2, "lattice_thermal_diffusivity_mm2_per_s": 2.9, "isochoric_heat_capacity_MJ_per_m3_K": 3.26, "heat_carriers": {"median_free_path_nm": 14, "median_speed_km_per_s": 3.5, "median_lifetime_ps": 3.8, "percent_of_heat_capacity_that_carries_half_the_heat": 2.4}, "heat_carriers_along_the_best_direction": {"median_speed_km_per_s": 3.3, "median_lifetime_ps": 3.0, "percent_of_heat_capacity_that_carries_half_the_heat": 2.0}, "heat_carriers_along_the_worst_direction": {"median_speed_km_per_s": 2.6, "median_lifetime_ps": 5.4, "percent_of_heat_capacity_that_carries_half_the_heat": 0.58}, "frequency_below_which_heat_is_carried_cm-1": {"50%": 96, "90%": 280}, "percent_of_heat_by_frequency_cm-1": {"0 to 50": 21, "50 to 100": 32, "100 to 150": 19, "150 to 200": 8, "200 to 250": 6, "250 to 300": 4, "300 to 350": 3, "350 to 400": 1, "over 400": 4}, "percent_of_heat_by_branch": {"1": 27, "2": 25, "3": 22, "4": 4, "5": 6, "6": 3, "7 to 18": 12}, "modes_that_carry_the_most_heat": [{"branch": 1, "at": "q = (0, 0, 1/17)", "equivalent_wavevectors": 2, "frequency_cm-1": 20, "speed_km_per_s": 3.2, "lifetime_ps": 190, "percent_of_heat": 2.2}, {"branch": 2, "at": "q = (0, 1/7, 0)", "equivalent_wavevectors": 2, "frequency_cm-1": 22, "speed_km_per_s": 3.0, "lifetime_ps": 180, "percent_of_heat": 2.2}, {"branch": 1, "at": "q = (1/9, 0, 1/17)", "equivalent_wavevectors": 4, "frequency_cm-1": 24, "speed_km_per_s": 2.9, "lifetime_ps": 110, "percent_of_heat": 1.7}, {"branch": 1, "at": "q = (1/9, 0, 0)", "equivalent_wavevectors": 2, "frequency_cm-1": 14, "speed_km_per_s": 2.4, "lifetime_ps": 290, "percent_of_heat": 1.7}, {"branch": 3, "at": "q = (0, 0, 1/17)", "equivalent_wavevectors": 2, "frequency_cm-1": 50, "speed_km_per_s": 8.0, "lifetime_ps": 21, "percent_of_heat": 1.5}, {"branch": 1, "at": "q = (0, 1/7, 0)", "equivalent_wavevectors": 2, "frequency_cm-1": 17, "speed_km_per_s": 2.3, "lifetime_ps": 190, "percent_of_heat": 1.4}, {"branch": 1, "at": "q = (1/9, 1/7, 1/17)", "equivalent_wavevectors": 8, "frequency_cm-1": 40, "speed_km_per_s": 3.5, "lifetime_ps": 25, "percent_of_heat": 1.1}, {"branch": 3, "at": "q = (0, 1/7, 1/17)", "equivalent_wavevectors": 4, "frequency_cm-1": 65, "speed_km_per_s": 6.6, "lifetime_ps": 12, "percent_of_heat": 1.1}], "heat_capacity_weighted_anharmonic_linewidth_percent_of_frequency": 3.9, "cubic_forces_at_classical_thermal_displacements_percent_of_harmonic": 21, "four_phonon_percent_of_heat_carrying_phonons_scattering": 10, "tunnelling_percent_of_conductivity": 6}, "ground_state": {"method": "r²SCAN+U", "program": "dft", "energy_above_hull_meV_per_atom": 0, "magnetic_order": "antiferromagnetic"}, "notes_on_the_results": {"notes": ["The forces are those of the antiferromagnetic state that was calculated, at 0 K. Its spins or orbitals then have less symmetry than the crystal, so the fit averages the force constants over their domains, and misses the harmonic forces by 1.8%. Heat that the spins carry is left out, and so is their scattering of phonons. That scattering would lower the lattice's part, above all where the spins are disordered. In our test at 300 K, MnF₂, MnO and MnTe, and NiO and Fe₂O₃ with a U, came out at 0.7 to 1.4 times their measured conductivities, but Cr₂O₃ at 3.4 times.", "The conductivity would be 11% higher without four-phonon scattering, and unchanged in the relaxation-time approximation.", "Our own correction for the longest sound waves, which phono3py's mesh samples poorly, gives 9% of the conductivity.", "A separate calculation of its harmonic spectrum, by frozen waves, found no imaginary mode at its own wavevectors.", "The remaining notes are on the crystal's structure and ground state.", "A U works against bonds between atoms of Mo or W, and favours moments in their place: in our tests with r²SCAN, it removed the pairs of MoO₂'s measured structure, and took the real La₂Mo₂O₇ from 9 to 67 meV per atom above the hull. Here such atoms have moments and lie near enough to bond, so those moments, the structure and any gap may be false, and the crystal may seem more stable than it is."]}, "run_times": {"this_property": ["Drawing of randomly displaced supercells: 2 s on 4 vCPUs (Intel Xeon).", "r²SCAN+U single point, 80 runs (spin-polarised): from 15 s (36 atoms, 12 k-points) to 75 s (60 atoms, 3×3×3 k-mesh) on 16 vCPUs (AMD EPYC), summing to 37 min.", "PBEsol+U single point, 5 runs (12 atoms, spin-polarised): from 7 s (32 k-points, light settings) to 22 s (270 k-points) on 4 vCPUs (AMD EPYC), summing to 58 s.", "PBEsol+U search for the lowest filling of the orbitals, 2 runs (12 atoms, 18 k-points, spin-polarised, light settings): 5 to 22 s each on 4 vCPUs (AMD EPYC).", "PBEsol+U relaxation (12 atoms, 72 k-points, spin-polarised, 7 steps): 10 s on 16 vCPUs (AMD EPYC).", "PBEsol+U single point with band energies, 3 runs (12 atoms, 270 k-points, spin-polarised): from 8 s (bands at 30 k-points) to 13 s (bands at 148 k-points) on 16 vCPUs (AMD EPYC), summing to 31 s.", "PBEsol+U DFPT permittivity and Born charges with their ground state (12 atoms, 96 k-points, 384-point k-mesh for the field's response in a reduced basis, spin-polarised): 2.3 min on 16 vCPUs (AMD EPYC).", "phono3py and FourPhonon, phonon Boltzmann transport with three-phonon scattering and randomly sampled four-phonon processes, after a fit of force constants to given forces (6 atoms, 2,142 three-phonon q-points): 11 min on 16 vCPUs (AMD EPYC).", "Together these used 13 vCPU-hours."]}}